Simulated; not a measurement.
{"formula": "KHgSbS3", "space_group": "C2/c", "property": "infrared spectrum", "method": {"name": "r²SCAN+rVV10, from the harmonic vibrations at Γ and the Born charges, with the response to a field in r²SCAN", "program": "dft", "known_error": "In our tests of r²SCAN on 200 measured infrared and Raman lines of 41 crystals, half of the frequencies were within 1.6% and nine in ten within 7%, soft ones worst, but no intensity was compared with a measurement."}, "notes": ["By symmetry, the optical modes are 17Ag + 19Bg, seen in Raman spectra alone; and 16Au + 17Bu, seen in infrared spectra alone.", "Only a few kinds of bond are examined in naming a mode's motion, so it may also stretch others.", "The lines are at their harmonic, transverse frequencies. Stability away from Γ wasn't calculated. Intensities are areas, averaged over directions and for a mole of the formula as it's written. A relative one has the largest as 100, and is null where symmetry forbids the line. Brackets give the direction of the field that is absorbed. Only the main shares of the kinetic energy are given.", "The values leave out spin–orbit coupling.", "The remaining notes are on the crystal's structure and ground state.", "The gap in r²SCAN+rVV10 is typically 20 to 30% too narrow, by our tests."], "caution": "Some of these results are doubtful; see the notes after them.", "structure": {"cell": {"a": 9.018, "b": 8.582, "c": 16.936, "beta": 104.74}, "sites": [["K", "8f", 0.1791, 0.0677, 0.0798], ["Hg", "4e", 0, 0.3021, 0.25], ["Hg", "4e", 0, 0.8196, 0.25], ["Sb", "8f", 0.1696, 0.4175, 0.5942], ["S", "8f", 0.0287, 0.2255, 0.8972], ["S", "8f", 0.1092, 0.256, 0.3971], ["S", "8f", 0.2359, 0.4976, 0.7339]], "relaxed_in": "r²SCAN+rVV10", "starting_structure": "a measured one from the Crystallography Open Database"}, "values": {"infrared_active_lines": 33, "strongest_line_cm-1": 292, "its_intensity_km_per_mol": 321, "total_intensity_km_per_mol": 1695, "highest_polar_longitudinal_frequency_cm-1": 378, "lines": [{"frequency_cm-1": 20, "symmetry": "Ag", "relative_intensity": null, "raman_active": true, "kinetic_energy": "Hg 73%"}, {"frequency_cm-1": 22, "symmetry": "Bg", "relative_intensity": null, "raman_active": true, "kinetic_energy": "Hg 78%"}, {"frequency_cm-1": 30, "symmetry": "Au (∥ b)", "relative_intensity": 0, "raman_active": false, "kinetic_energy": "Hg 93%"}, {"frequency_cm-1": 31, "symmetry": "Ag", "relative_intensity": null, "raman_active": true, "kinetic_energy": "Hg 94%"}, {"frequency_cm-1": 35, "symmetry": "Bu (⊥ b)", "relative_intensity": 4, "raman_active": false, "kinetic_energy": "Hg 66%, Sb 19%"}, {"frequency_cm-1": 38, "symmetry": "Bg", "relative_intensity": null, "raman_active": true, "kinetic_energy": "Hg 65%, Sb 19%"}, {"frequency_cm-1": 40, "symmetry": "Bu (⊥ b)", "relative_intensity": 0, "raman_active": false, "kinetic_energy": "Hg 57%, Sb 25%"}, {"frequency_cm-1": 42, "symmetry": "Bg", "relative_intensity": null, "raman_active": true, "kinetic_energy": "Hg 64%, Sb 21%"}, {"frequency_cm-1": 43, "symmetry": "Au (∥ b)", "relative_intensity": 6, "raman_active": false, "kinetic_energy": "Hg 48%, K 18%, Sb 18%"}, {"frequency_cm-1": 44, "symmetry": "Bg", "relative_intensity": null, "raman_active": true, "kinetic_energy": "Hg 58%, Sb 23%, S 16%"}, {"frequency_cm-1": 46, "symmetry": "Au (∥ b)", "relative_intensity": 0, "raman_active": false, "kinetic_energy": "Sb 56%, S 29%"}, {"frequency_cm-1": 50, "symmetry": "Bu (⊥ b)", "relative_intensity": 0, "raman_active": false, "kinetic_energy": "Hg 38%, K 25%, Sb 20%"}, {"frequency_cm-1": 51, "symmetry": "Ag", "relative_intensity": null, "raman_active": true, "kinetic_energy": "K 36%, Sb 30%, S 22%"}, {"frequency_cm-1": 58, "symmetry": "Ag", "relative_intensity": null, "raman_active": true, "kinetic_energy": "Sb 61%, S 28%"}, {"frequency_cm-1": 58, "symmetry": "Bu (⊥ b)", "relative_intensity": 5, "raman_active": false, "kinetic_energy": "Hg 57%, S 24%, K 18%"}, {"frequency_cm-1": 63, "symmetry": "Bg", "relative_intensity": null, "raman_active": true, "kinetic_energy": "K 33%, S 26%, Sb 24%"}, {"frequency_cm-1": 64, "symmetry": "Bg", "relative_intensity": null, "raman_active": true, "kinetic_energy": "Hg 39%, S 26%, Sb 18%"}, {"frequency_cm-1": 66, "symmetry": "Ag", "relative_intensity": null, "raman_active": true, "kinetic_energy": "Sb 42%, S 31%"}, {"frequency_cm-1": 67, "symmetry": "Au (∥ b)", "relative_intensity": 2, "raman_active": false, "kinetic_energy": "S 45%, K 41%"}, {"frequency_cm-1": 70, "symmetry": "Au (∥ b)", "relative_intensity": 8, "raman_active": false, "kinetic_energy": "Sb 52%, S 26%, K 17%"}, {"frequency_cm-1": 74, "symmetry": "Ag", "relative_intensity": null, "raman_active": true, "kinetic_energy": "K 47%, S 43%"}, {"frequency_cm-1": 79, "symmetry": "Bu (⊥ b)", "relative_intensity": 5, "raman_active": false, "kinetic_energy": "K 36%, S 25%, Sb 21%"}, {"frequency_cm-1": 79, "symmetry": "Bg", "relative_intensity": null, "raman_active": true, "kinetic_energy": "K 38%, Sb 28%, S 22%"}, {"frequency_cm-1": 86, "symmetry": "Bu (⊥ b)", "relative_intensity": 10, "raman_active": false, "kinetic_energy": "K 33%, S 27%, Sb 22%"}, {"frequency_cm-1": 87, "symmetry": "Bg", "relative_intensity": null, "raman_active": true, "kinetic_energy": "S 32%, K 28%, Sb 26%"}, {"frequency_cm-1": 97, "symmetry": "Au (∥ b)", "relative_intensity": 13, "raman_active": false, "kinetic_energy": "K 55%, Sb 24%, S 19%"}, {"frequency_cm-1": 98, "symmetry": "Ag", "relative_intensity": null, "raman_active": true, "kinetic_energy": "K 49%, Sb 27%, S 22%"}, {"frequency_cm-1": 100, "symmetry": "Bg", "relative_intensity": null, "raman_active": true, "kinetic_energy": "S 32%, K 29%, Sb 29%"}, {"frequency_cm-1": 102, "symmetry": "Bu (⊥ b)", "relative_intensity": 2, "raman_active": false, "kinetic_energy": "S 31%, Sb 28%, K 28%"}, {"frequency_cm-1": 120, "symmetry": "Bu (⊥ b)", "relative_intensity": 9, "raman_active": false, "kinetic_energy": "K 68%, Sb 25%"}, {"frequency_cm-1": 122, "symmetry": "Au (∥ b)", "relative_intensity": 0, "raman_active": false, "kinetic_energy": "K 75%, Sb 19%"}, {"frequency_cm-1": 123, "symmetry": "Bg", "relative_intensity": null, "raman_active": true, "kinetic_energy": "K 74%, Sb 18%"}, {"frequency_cm-1": 128, "symmetry": "Ag", "relative_intensity": null, "raman_active": true, "kinetic_energy": "K 76%, Sb 21%"}, {"frequency_cm-1": 154, "symmetry": "Ag", "relative_intensity": null, "raman_active": true, "kinetic_energy": "S 73%, Sb 24%"}, {"frequency_cm-1": 156, "symmetry": "Au (∥ b)", "relative_intensity": 25, "raman_active": false, "kinetic_energy": "S 72%, Sb 22%"}, {"frequency_cm-1": 163, "symmetry": "Bg", "relative_intensity": null, "raman_active": true, "kinetic_energy": "S 76%"}, {"frequency_cm-1": 164, "symmetry": "Bu (⊥ b)", "relative_intensity": 10, "raman_active": false, "kinetic_energy": "S 73%, Sb 16%", "motion": "stretches Hg–S"}, {"frequency_cm-1": 167, "symmetry": "Au (∥ b)", "relative_intensity": 0, "raman_active": false, "kinetic_energy": "S 63%, K 25%"}, {"frequency_cm-1": 168, "symmetry": "Ag", "relative_intensity": null, "raman_active": true, "kinetic_energy": "S 63%, K 24%", "motion": "stretches Hg–S"}, {"frequency_cm-1": 168, "symmetry": "Bg", "relative_intensity": null, "raman_active": true, "kinetic_energy": "S 80%", "motion": "stretches Hg–S"}, {"frequency_cm-1": 169, "symmetry": "Bu (⊥ b)", "relative_intensity": 63, "raman_active": false, "kinetic_energy": "S 81%", "motion": "stretches Hg–S"}, {"frequency_cm-1": 181, "symmetry": "Bu (⊥ b)", "relative_intensity": 5, "raman_active": false, "kinetic_energy": "S 61%, K 34%"}, {"frequency_cm-1": 183, "symmetry": "Bg", "relative_intensity": null, "raman_active": true, "kinetic_energy": "S 59%, K 35%"}, {"frequency_cm-1": 191, "symmetry": "Au (∥ b)", "relative_intensity": 12, "raman_active": false, "kinetic_energy": "S 80%"}, {"frequency_cm-1": 191, "symmetry": "Ag", "relative_intensity": null, "raman_active": true, "kinetic_energy": "S 79%, K 15%"}, {"frequency_cm-1": 200, "symmetry": "Bu (⊥ b)", "relative_intensity": 3, "raman_active": false, "kinetic_energy": "S 71%, K 22%"}, {"frequency_cm-1": 201, "symmetry": "Bg", "relative_intensity": null, "raman_active": true, "kinetic_energy": "S 68%, K 26%"}, {"frequency_cm-1": 202, "symmetry": "Au (∥ b)", "relative_intensity": 17, "raman_active": false, "kinetic_energy": "S 73%, K 24%"}, {"frequency_cm-1": 203, "symmetry": "Ag", "relative_intensity": null, "raman_active": true, "kinetic_energy": "S 70%, K 28%"}, {"frequency_cm-1": 245, "symmetry": "Au (∥ b)", "relative_intensity": 0, "raman_active": false, "kinetic_energy": "S 100%", "motion": "stretches Hg–S"}, {"frequency_cm-1": 246, "symmetry": "Ag", "relative_intensity": null, "raman_active": true, "kinetic_energy": "S 100%", "motion": "stretches Hg–S"}, {"frequency_cm-1": 256, "symmetry": "Ag", "relative_intensity": null, "raman_active": true, "kinetic_energy": "S 99%", "motion": "stretches Hg–S"}, {"frequency_cm-1": 257, "symmetry": "Au (∥ b)", "relative_intensity": 10, "raman_active": false, "kinetic_energy": "S 97%", "motion": "stretches Hg–S"}, {"frequency_cm-1": 265, "symmetry": "Bu (⊥ b)", "relative_intensity": 76, "raman_active": false, "kinetic_energy": "S 80%", "motion": "stretches Hg–S"}, {"frequency_cm-1": 270, "symmetry": "Bg", "relative_intensity": null, "raman_active": true, "kinetic_energy": "S 83%", "motion": "stretches Hg–S"}, {"frequency_cm-1": 271, "symmetry": "Bu (⊥ b)", "relative_intensity": 9, "raman_active": false, "kinetic_energy": "S 83%", "motion": "stretches Hg–S"}, {"frequency_cm-1": 285, "symmetry": "Au (∥ b)", "relative_intensity": 0, "raman_active": false, "kinetic_energy": "S 81%, Sb 18%", "motion": "stretches Sb–S"}, {"frequency_cm-1": 285, "symmetry": "Bg", "relative_intensity": null, "raman_active": true, "kinetic_energy": "S 85%", "motion": "stretches Hg–S"}, {"frequency_cm-1": 286, "symmetry": "Ag", "relative_intensity": null, "raman_active": true, "kinetic_energy": "S 82%, Sb 18%", "motion": "stretches Sb–S"}, {"frequency_cm-1": 292, "symmetry": "Bu (⊥ b)", "relative_intensity": 100, "raman_active": false, "kinetic_energy": "S 83%", "motion": "stretches Sb–S"}, {"frequency_cm-1": 293, "symmetry": "Au (∥ b)", "relative_intensity": 67, "raman_active": false, "kinetic_energy": "S 84%, Sb 15%", "motion": "stretches Sb–S"}, {"frequency_cm-1": 294, "symmetry": "Bg", "relative_intensity": null, "raman_active": true, "kinetic_energy": "S 84%", "motion": "stretches Sb–S"}, {"frequency_cm-1": 294, "symmetry": "Ag", "relative_intensity": null, "raman_active": true, "kinetic_energy": "S 85%", "motion": "stretches Sb–S"}, {"frequency_cm-1": 312, "symmetry": "Bu (⊥ b)", "relative_intensity": 5, "raman_active": false, "kinetic_energy": "S 86%", "motion": "stretches Sb–S"}, {"frequency_cm-1": 316, "symmetry": "Bg", "relative_intensity": null, "raman_active": true, "kinetic_energy": "S 86%", "motion": "stretches Sb–S and Hg–S"}, {"frequency_cm-1": 362, "symmetry": "Bu (⊥ b)", "relative_intensity": 50, "raman_active": false, "kinetic_energy": "S 87%", "motion": "stretches Sb–S"}, {"frequency_cm-1": 367, "symmetry": "Ag", "relative_intensity": null, "raman_active": true, "kinetic_energy": "S 86%", "motion": "stretches Sb–S"}, {"frequency_cm-1": 368, "symmetry": "Au (∥ b)", "relative_intensity": 9, "raman_active": false, "kinetic_energy": "S 85%", "motion": "stretches Sb–S"}, {"frequency_cm-1": 376, "symmetry": "Bg", "relative_intensity": null, "raman_active": true, "kinetic_energy": "S 85%", "motion": "stretches Sb–S"}]}, "ground_state": {"method": "r²SCAN+rVV10", "program": "dft", "energy_above_hull_meV_per_atom": 1, "magnetic_order": "none"}, "notes_on_the_results": {"notes": ["The Born charges, as means over directions and each element's atoms, are 1.27 for K, 2.37 for Hg, 2.47 for Sb and −2.04 for S. A line's dipole needn't follow from the mean Born charges, since their principal values run from 1.95 to 2.85 for Hg, from 1.43 to 3.22 for Sb and from −3.08 to −1.10 for S.", "The lowest vibration at Γ, at 20 cm⁻¹, is too near zero to tell whether the crystal would distort."]}, "run_times": {"this_property": ["r²SCAN+rVV10 finite-difference Γ-point phonons with their ground state (24 atoms, 24 k-points): 15 min on 16 vCPUs (Intel Xeon).", "r²SCAN DFPT permittivity and Born charges with their ground state (24 atoms, 24 k-points, further k-points of its own for the field's response): 2.9 min on 16 vCPUs (Intel Xeon).", "Together these used 4.8 vCPU-hours."]}}